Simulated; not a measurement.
{"formula": "H2SO4", "space_group": "P2_1/c", "property": "band gap", "method": {"name": "HSE06, without phonons or spin–orbit coupling, but for the values that name the coupling", "program": "dft", "known_error": "In our tests on crystals of molecules or rare-gas atoms, HSE06's gap was 2 to 4.6 eV narrower than our G₀W₀'s and 3.8 narrower than one measured band gap, though 0.3 above one edge of absorption."}, "notes": ["Coordinates of k are in the reciprocal axes of the conventional cell."], "values": {"band_gap_eV": 8.39, "gap_type": "indirect", "valence_top_at": "zone-boundary point k = (0.5, 0, 0)", "conduction_bottom_at": "Γ", "least_direct_gap_eV": 8.44, "least_direct_gap_at": "Γ", "band_gap_with_spin_orbit_eV": 8.39}, "structure": {"cell": {"a": 7.626, "b": 4.539, "c": 8.357, "beta": 107.89}, "sites": [["H", "4e", 0.0846, 0.2233, 0.426], ["H", "4e", 0.3804, 0.1757, 0.8122], ["S", "4e", 0.2367, 0.5716, 0.823], ["O", "4e", 0.087, 0.5395, 0.6693], ["O", "4e", 0.1807, 0.0682, 0.4689], ["O", "4e", 0.3059, 0.6405, 0.3761], ["O", "4e", 0.4046, 0.1092, 0.3114]], "relaxed_in": "r²SCAN+rVV10", "starting_structure": "a calculated one from the Materials Project"}, "ground_state": {"method": "r²SCAN+rVV10", "program": "dft", "energy_above_hull_meV_per_atom": 0, "band_gap_eV": 7.0, "magnetic_order": "none"}, "notes_on_the_results": {"notes": ["Spin–orbit coupling doesn't change the gap in r²SCAN on this structure, and so is taken not to change HSE06's."]}, "run_times": {"this_property": ["HSE06 single point with band energies (28 atoms, 24 k-points, bands at 4 k-points): 20 s on 16 vCPUs (Intel Xeon).", "r²SCAN single point (28 atoms, 36 k-points): 9 s on 4 vCPUs (Intel Xeon).", "r²SCAN single point (28 atoms, 140 k-points): 5 s on 16 vCPUs (AMD EPYC).", "r²SCAN single point with band energies, 2 runs (28 atoms, 36 k-points): 5 s (bands at 21 k-points) and 13 s (bands at 97 k-points) on 16 vCPUs.", "r²SCAN single point with band energies (28 atoms, 36 k-points, bands at 11 k-points): 12 s on 4 vCPUs (Intel Xeon).", "r²SCAN+SOC single point with band energies (28 atoms, 36 k-points, with a search for the band edges over many further k-points): 20 s on 16 vCPUs (Intel Xeon).", "Together these used 18 vCPU-minutes.", "Of these, the runs added for a study of the band edges with spin–orbit coupling (methods run: r²SCAN, r²SCAN+SOC) used 13 vCPU-minutes.", "A calculation may also rest on runs that weren't added for it."]}}